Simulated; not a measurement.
{"step": "Rh(CH2CHCH2)(CO)* → Rh(CO)* + CH2CHCH2*", "face": "Rh(100)", "about": "Part of a network of reactions for the thermal atomic layer deposition of Rh on itself. The slab was cut from the crystal at rev-vdW-DF2's lattice (a = 3.811 Å), and is 7.6 Å thick, with its lowest 60% of atoms held. In rev-vdW-DF2 its surface energy is 14% above that of the lowest face that was tried, (111). In rev-vdW-DF2's tests of this slab with Cl, CO and an adatom, a finer k-mesh than the energies' moved an energy of adsorption by up to 0.01 eV (0.6%), a wider cell (where the site was the same) by 0.007 eV (0.4%), and more held layers by 0.02 eV (1.1%), where the percentages are of those energies' mean size.", "method": "Plane-wave PAW DFT in our DFT code. rev-vdW-DF2 made the structures and vibrations, from starts that learned potentials proposed, and r²SCAN+rVV10, optB88-vdW and RPBE are single points on those structures. optB88-vdW is close kin to rev-vdW-DF2, so their agreement shows little, and RPBE has no dispersion, so it binds large fragments too weakly. A star marks what is adsorbed. Each fragment is alone in its cell on a clean face, where a film that grows is crowded and rough. Energies are electronic, with no zero-point energy unless they say so. The slab is Rh80, with its lowest 48 atoms held, in a cell of 1.16 nm² by 25 Å, with a dipole correction. Its k-mesh is 2×2 shifted for structures and 3×3 for energies, which are extrapolated from a Gaussian smearing of 0.2 eV. Each energy had a search for lower electronic states. rev-vdW-DF2's also tested for a magnet, and the other methods have spin only where it found one. Wavenumbers are with the slab held still, so by the reduced mass the stretch of a bond to one of its atoms is too low, by up to about half where that atom is much the lighter. Reactants and products are each at their lowest found, and apart, from runs that aren't among those timed here. Atoms count as bonded within 1.22 times the sum of their covalent radii plus 0.1 Å, and hollows of different stacking aren't told apart.", "search": "The learned potential PET-MAD began 32 scans, and refined the lowest, which it also tried at 24 other places. Another learned potential climbed from 32 copies of the lowest tops. DFT tried 3 of the lowest paths, and a lower one may exist. Moves between sites and conformers are taken to be faster than the step. One calculator jumped between all these structures, which is the likely cause of any warning on its trajectory's energy.", "known_errors": ["Against 15 barriers of small molecules on Ru, Rh, Ir and NiAl, derived from measurements (three are those of functionals that match molecular beams, one of them RPBE), the mean absolute error was 0.41 eV (46% of the mean size) in rev-vdW-DF2, 0.50 (55%) in r²SCAN+rVV10, 0.35 (39%) in optB88-vdW and 0.16 (18%) in RPBE. On average rev-vdW-DF2 put the 7 from the gas 0.56 eV (77%) too low, the 5 splittings on the surface 0.29 eV (31%) too low and the 3 recombinations 0.28 eV (22%) too high. In rev-vdW-DF2, 29 differences between them of over 0.2 eV (0.87 on average) were 58% off, and 86% had the right sign. So rev-vdW-DF2 missed our pass mark (0.2 eV and 25%, with differences under 50% off and 85% right in sign). RPBE met it. Trends between faces are barely tested. No measured case had a halogen, a precursor or a large ligand, or was on Mo or a silicide.", "In all 26 whole reactions that were checked against tabulated enthalpies (of metal halides, carbonyls and RuO₄), all four methods put the way from the gaseous precursor to the film too far uphill, by a mean 1.6 to 1.9 eV a molecule (47% to 57% of the mean size). Their spread doesn't show this error, and how it's shared among the steps is unknown.", "A random 162 steps were searched again on PET-MAD alone, about three times as hard and from another seed. In rev-vdW-DF2 its top was over 0.1 eV lower (about 14% of a typical barrier) in 24, and that much higher in 11. Only 10 of the lower ones were converged saddles that lead to the products, and those were at most 0.5 eV lower.", "As a test of the program alone, VASP made r²SCAN+rVV10 single points on the same structures for 1099 steps of smaller fragments without spin. Its barriers differed from our DFT code's by a mean 0.004 eV (0.6% of their mean size), and by at most 0.03."], "outcome": "The top is a saddle that was converged on DFT's forces, with a negative curvature along its mode. DFT relaxations from its two sides gave the structures before and after it. Those could stop at 0.05 eV/Å, so either may be a shelf and no true minimum.", "top_above_the_reactants_eV": {"rev-vdW-DF2": 0.21, "r²SCAN+rVV10": 0.23, "optB88-vdW": 0.19, "RPBE": 0.2, "range": "0.04 eV, 19% of their mean size (0.04 eV without RPBE)"}, "reaction_energy_eV": {"rev-vdW-DF2": 0.01, "r²SCAN+rVV10": -0.01, "optB88-vdW": 0.01, "RPBE": 0.01, "range": "0.02 eV, of values near zero (0.02 eV without RPBE)", "signs": "too near zero to tell"}, "rates": {"about": "By transition-state theory, at kT/h over the highest in free energy of the top and the two sides, with no tunnelling, diffusion or count of equivalent paths. Where two fragments meet, a constant is per site, and is to be multiplied by both coverages. The adsorbate's atoms vibrate harmonically on a rigid slab, with imaginary modes and those under 50 cm⁻¹ raised to that, which understates the entropy of what is loosely bound.", "°C": [200, 300, 400], "forward": {"rev-vdW-DF2_zero_point_change_to_the_top_eV": -0.03, "rev-vdW-DF2_prefactor_over_the_top_at_300_°C_per_s": "3.9e+12", "log10_rate_constant_per_s": {"rev-vdW-DF2": [10.7, 11.1, 11.3], "r²SCAN+rVV10": [10.5, 10.9, 11.2], "optB88-vdW": [11.0, 11.3, 11.5], "RPBE": [10.8, 11.1, 11.4], "range": [0.5, 0.4, 0.3], "range_without_RPBE": [0.5, 0.4, 0.3]}}, "backward": {"rev-vdW-DF2_zero_point_change_to_the_top_eV": -0.05, "rev-vdW-DF2_prefactor_over_the_top_at_300_°C_per_s": "4.4e+12", "log10_rate_constant_per_s": {"rev-vdW-DF2": [11.0, 11.3, 11.5], "r²SCAN+rVV10": [10.6, 10.9, 11.2], "optB88-vdW": [11.2, 11.5, 11.7], "RPBE": [11.1, 11.4, 11.6], "range": [0.6, 0.6, 0.5], "range_without_RPBE": [0.6, 0.6, 0.5]}}}, "in_rev-vdW-DF2": {"apart": {"Rh(CH2CHCH2)(CO)*": "Rh to 4 Rh; C to 1 Rh (×4)", "Rh(CO)*": "Rh to 4 Rh; C to 2 Rh", "CH2CHCH2*": "C to 1 Rh (×2); C to 2 Rh"}, "along_the_path": {"before": {"eV_against_the_top_on_the_structures_mesh": -0.18, "parting_Rh1–C7_Å": 2.45, "bonded": "Rh to 4 Rh; C to 1 Rh (×4)"}, "top": {"eV_against_the_top_on_the_structures_mesh": 0.0, "parting_Rh1–C7_Å": 3.08, "bonded": "Rh to 4 Rh; C to 1 Rh (×3); C to 2 Rh"}, "after": {"eV_against_the_top_on_the_structures_mesh": -0.02, "parting_Rh1–C7_Å": 3.38, "bonded": "Rh to 4 Rh; C to 1 Rh (×3); C to 2 Rh"}}, "at_the_top": {"bonds_to_the_slab_Å": {"Rh1–Rh(s)": [2.59, 2.63, 2.64, 2.68], "C2–Rh(s)": [2.11], "C5–Rh(s)": [2.17], "C7–Rh(s)": [2.27, 2.29], "C10–Rh(s)": [1.95]}, "own_bonds_Å": {"C2–C5": 1.46, "C5–C7": 1.45, "Rh1–H9": 2.0, "C7–H9": 1.16, "Rh1–C10": 1.99, "C10–O11": 1.18}, "bader_charge_e": -0.4, "bader_charges_e": {"Rh1": 0.08, "C2": -0.11, "C5": -0.07, "C7": -0.19, "C10": 0.81, "O11": -1.09}, "work_function_eV": {"clean": 5.37, "with_it": 4.99}, "d_band_centre_of_the_bonded_atoms_when_clean_eV": -1.69, "largest_move_of_a_slab_atom_Å": 0.18, "wavenumbers_cm-1": "108i 28 81 97 104 129 150 196 297 349 371 382 414 421 458 599 669 801 879 917 945 965 1112 1144 1285 1337 1389 1782 2174 2915 3000 3026 3048", "structure_Å": "Rh1 0.00 0.00 1.83; C2 -0.81 -3.87 2.10; H3 -1.30 -4.73 2.58; H4 -1.26 -2.90 2.39; C5 0.64 -3.90 2.11; H6 1.12 -4.76 2.58; C7 1.46 -2.71 1.92; H8 2.45 -2.72 2.38; H9 0.88 -1.75 2.23; C10 -1.10 1.64 2.04; O11 -1.33 2.27 3.01; Rh(s) -1.31 -1.33 0.03; Rh(s) -1.39 1.44 0.12; Rh(s) 1.48 -1.39 0.08; Rh(s) 1.40 1.32 0.04; Rh(s) -1.30 -4.03 0.05; Rh(s) 1.39 -4.08 0.08"}}, "run_times": ["a search for a fragment's poses with the learned potential PET-MAD (91 atoms): 996 s on 16 vCPUs (AMD EPYC).", "a search for a step's saddles with the learned potential PET-MAD (91 atoms): 1,794 s on 16 vCPUs (AMD EPYC).", "rev-vdW-DF2 search for a saddle and its ends in our DFT code, with the learned potential PET-MAD choosing the steps (91 atoms): 1,215 s on 16 vCPUs (AMD EPYC).", "rev-vdW-DF2 relaxation of a slab in our DFT code (80 atoms): 67 s on 16 vCPUs (Intel Xeon).", "rev-vdW-DF2 single point on a slab in our DFT code, with a search for lower electronic states, 3 runs (80 to 91 atoms): 36 to 1,187 s each on 16 vCPUs (AMD EPYC, Intel Xeon).", "r²SCAN+rVV10 single point on a slab in our DFT code, with a search for lower electronic states, 2 runs (80 to 91 atoms): 157 to 238 s each on 16 vCPUs (AMD EPYC).", "optB88-vdW single point on a slab in our DFT code, with a search for lower electronic states, 2 runs (80 to 91 atoms): 83 to 129 s each on 16 vCPUs (AMD EPYC, Intel Xeon).", "RPBE single point on a slab in our DFT code, with a search for lower electronic states, 2 runs (80 to 91 atoms): 60 to 153 s each on 16 vCPUs (AMD EPYC, Intel Xeon).", "searches for saddles and their ends with a learned potential, and not DFT (91 atoms): 16 s on one shared H100.", "rev-vdW-DF2 force constants of an adsorbate by finite differences in our DFT code, 2 runs (91 atoms): 757 to 823 s each on 16 vCPUs (Intel Xeon)."]}